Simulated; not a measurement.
{"formula": "Ca3Mn2O7", "space_group": "Cmc2_1", "property": "spontaneous polarisation and its reversal", "method": {"name": "r²SCAN+U (U = 1.7 eV on Mn), by the Berry phase along a path from a relaxed non-polar structure, at 0 K", "program": "The DFT code, with our own scripts for that structure, the path, the branch and the barrier", "known_error": "In our tests on 22 ferroelectric phases, the polarisation at 0 K was typically 28% from the one measured at finite temperature and usually too high, by half or more in all five with barriers under 5 meV per atom. At worst it was 6.6 times the measured one in SrBi₂Ta₂O₉ and 3.5 times in Sn₂P₂S₆, or 1.9 and 2.3 times other published values, which we took up only after seeing those misses. No measurement tests the barrier or the field."}, "notes": ["The polarisation is the change from the reference, a non-polar structure halfway to the reversed crystal, on the one branch that the Berry phase follows over 6 points of a path from there to the crystal, which are interpolated and not relaxed. It is the charge that this route carries, and one that moves other atoms, or turns whole molecules, can give another size or the opposite sign.", "The reference was relaxed with its symmetry held, and is given with its own axes, origin and order of sites.", "The reference is the top of the path. Another route could be easier.", "The ideal field comes from the path's steepest slope of the energy against the polarisation, with the whole crystal turning over at once. Real crystals switch at far lower fields, by moving the walls between domains, if they don't break down first.", "The remaining notes are on the crystal's structure and ground state.", "In our tests on oxides, the gap in r²SCAN with a U missed measured ones by 0.5 eV on average, and was about as often too wide as too narrow.", "r²SCAN+U can choose the wrong magnetic order, or give one to a crystal that really has none."], "structure": {"cell": {"a": 19.327, "b": 5.245, "c": 5.243}, "sites": [["Ca", "4a", 0, 0.253, 0], ["Ca", "8b", 0.1866, 0.2562, 0.9436], ["Mn", "8b", 0.098, 0.2492, 0.4688], ["O", "4a", 0, 0.1928, 0.46], ["O", "8b", 0.0866, 0.4619, 0.7573], ["O", "8b", 0.108, 0.0373, 0.1823], ["O", "8b", 0.1955, 0.2914, 0.4743]], "relaxed_in": "r²SCAN+U (U = 1.7 eV on Mn)", "starting_structure": "a measured one from the Crystallography Open Database"}, "values": {"spontaneous_polarisation_μC_per_cm2": 3.6, "switching_barrier_upper_bound_meV_per_atom": 4.1, "polar_well_depth_upper_bound_meV_per_atom": 4.1, "ideal_switching_field_upper_bound_MV_per_cm": 26.1, "its_components_along_the_axes_μC_per_cm2": {"c": -3.5}, "quanta_between_branches_μC_per_cm2": {"c": 31.6}, "shifts_along_the_polarisation_Å": {"Ca1": -0.16, "Ca2": 0.14, "Mn": 0.0, "O1": 0.05, "O2": 0.05, "O3": -0.05, "O4": -0.02}, "reference_band_gap_eV": 1.42, "reference_energy_above_the_crystal_meV_per_atom": 4.1, "reference_structure": {"space_group": "Cmce", "cell": {"a": 19.65, "b": 5.191, "c": 5.191}, "sites": [["Ca", "4a", 0, 0, 0], ["Ca", "8d", 0.1872, 0, 0], ["Mn", "8d", 0.4018, 0, 0], ["O", "4b", 0.5, 0, 0], ["O", "8d", 0.3045, 0, 0], ["O", "16g", 0.0972, 0.2021, 0.2021]]}}, "ground_state": {"method": "r²SCAN+U", "program": "dft", "energy_above_hull_meV_per_atom": 5, "magnetic_order": "antiferromagnetic"}, "notes_on_the_results": {"notes": ["The shifts of the crystal's sites run from the reference to the crystal, and are measured from the mean of the O atoms. The largest shift in any direction is 0.30 Å, of O.", "The path has a gap at every point that was calculated.", "Another reference, in space group Cmcm, lies 5.4 meV per atom above the crystal. Its unrelaxed path's barrier is 5.4 meV per atom. It gives the same polarisation."]}, "run_times": {"this_property": ["The learned potential PET-OMat, screening of polarisation-switching paths (24 atoms, 2 paths): 11 s on 4 vCPUs (Intel Xeon).", "r²SCAN+U relaxation, 2 runs (24 atoms, 36 k-points, spin-polarised, 7 steps): 87 s to 1.7 min each on 16 vCPUs.", "r²SCAN+U single point, 2 runs (24 atoms, spin-polarised): 47 s (189 k-points) and 50 s (144 k-points) on 16 vCPUs.", "r²SCAN+U single point with band energies, 4 runs (24 atoms, spin-polarised): from 39 s (144 k-points, bands at 20 k-points) to 1.8 min (189 k-points, bands at 73 k-points) on 16 vCPUs, summing to 4.4 min.", "r²SCAN+U single point with Berry-phase polarisation, 12 runs (24 atoms, 5×5×5 k-mesh, spin-polarised): 68 s to 2.7 min each on 16 vCPUs, summing to 24 min.", "Together these used 8.8 vCPU-hours."]}}